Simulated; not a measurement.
{"formula": "CdZn3S4", "space_group": "P-43m", "property": "point defect", "of": {"defect": "Li on Cd's site"}, "method": {"name": "r²SCAN supercell at one k-point, searched from several starting structures in PBEsol, corrected for its size, and set against HSE06's band edges", "program": "VASP 6.6.1, with our DFT code for the band edges and the permittivity, and pydefect 0.10.1 for the correction", "known_error": "Twenty-four acceptors' levels were 0.26 eV from measured ones on average, and mostly too deep; formation energies were 0.5 eV off for Schottky and Frenkel pairs, nearly all in halides, and a like calculation of neutral oxygen vacancies was 0.8 eV off."}, "notes": ["Charges from +1 to −1 were calculated, in a supercell of 48 atoms whose images lie 9.5 Å apart. There, at one mean-value k-point, away from Γ, VASP relaxed ten defect structures with PBEsol, and then, with r²SCAN, the best at each charge that the defect held. A relaxation stops, often at its first step in the second functional, once it is predicted to gain under 4 meV more in the first or 8 meV in the second, and that gain is counted. One that runs out of steps may have up to 50 meV left. The size correction (after Kumagai and Oba) uses a static permittivity of 8.8.", "This Li has no valence electron left to give once the defect's charge is −1, so at +1 the further holes are on the host's atoms. Only the nearest neighbours are listed, so longer bonds may be left out. HSE06 often makes so wide a gap too narrow, by a few tenths of an eV or, in the widest, by over 2 eV, so levels may lie further from one edge or both than is given, and one just inside the true gap may be missed. The edges' error also passes into the formation energies of charged states, and of those with a shallow or localised carrier.", "The remaining notes are on the crystal's structure and ground state.", "The gap in r²SCAN is typically 20 to 30% too narrow, by our tests."], "caution": "Some of these results are doubtful; see the notes after them.", "structure": {"cell": {"a": 5.511}, "sites": [["Cd", "1a", 0, 0, 0], ["Zn", "3c", 0, 0.5, 0.5], ["S", "4e", 0.2625, 0.2625, 0.2625]], "relaxed_in": "r²SCAN", "starting_structure": "a calculated one from the Materials Project"}, "values": {"host_band_gap_eV": 2.94, "stable_charges": [1, -1], "further_charges_may_be_stable": true, "transition_levels": [{"charges": "+1/-1", "above_valence_band_eV": 0.29, "below_conduction_band_eV": 2.65}], "formation_energy_with_fermi_level_at_valence_band_top_eV": {"+1": 0.83, "-1": 1.41}, "formation_energy_with_fermi_level_in_mid_gap_eV": -0.06, "growth_for_these_energies": {"favours_the_defect": "most", "chemical_potentials_from_elements_at_0_K_eV": {"Li": -2.27, "Cd": -1.62}, "in_equilibrium_with": ["the phases into which the crystal would decompose, in its place", "elemental S", "solid CdS from the Materials Project", "solid Li₂S from the Materials Project"]}}, "ground_state": {"method": "r²SCAN", "program": "our DFT code", "energy_above_hull_meV_per_atom": 18, "magnetic_order": "none"}, "notes_on_the_results": {"notes": ["Aligned by the mean electrostatic potential, HSE06's valence-band top lies 0.44 eV below r²SCAN's, and its conduction-band bottom 0.20 eV above r²SCAN's, whose gap is 2.30 eV with the supercell's settings. Unless it is said below, a deep level stays put while those edges move, so its depth changes by that edge's shift.", "The level (+1/−1) takes more than one electron at once, but there the charge 0 lies 0.00 eV higher with its hole self-trapped (and its self-interaction taken out), so near that a negative U isn't shown.", "At a charge of −1, it has 4 S at 2.40 Å, where Cd had 4 S at 2.51 Å. At a charge of +1, it has 4 S at 2.27 to 2.39 Å, where Cd had 4 S at 2.51 Å, and lies 0.4 Å off the site, and 2 S atoms have moved 1.0 to 1.1 Å off their sites, and two S have formed a bond of 2.12 Å.", "These energies put the crystal 18 meV per atom above its competing phases of other formulas, which is within the functional's error, so it is taken as level with them, which narrows the chemical potentials' range or fixes them.", "The following capture's numbers are only for information, and aren't settled, since one of its two states is never stable. At a charge of 0 the defect can capture an electron from the conduction-band bottom, which frees 2.65 eV. The atoms then move, by 2.6 amu^½ Å in mass-weighted distance, and give 0.56 eV to phonons, so the emission peaks at 2.09 eV. Of that relaxation, 0.14 eV is the correction for the cell's size, mostly for the ions' polarisation beyond it. The motion and its forces are only those within the cell. By the forces that set off that motion, the phonons' mean energy is 28 meV, and so the Huang–Rhys factor is 20. That makes the band 0.29 eV wide at half its height in the cold, and 0.42 eV at 300 K. The two states' parabolas cross 2.0 eV up, which is the classical barrier to capture without light. Any error in HSE06's gap passes into these energies. This capture is at the level (0/−1), 0.29 eV above the valence-band top and 2.65 eV below the conduction-band bottom. That isn't among the levels above, since the state at a charge of 0 misses being stable by 0.00 eV where it comes nearest. In that state the hole traps itself. 57% of its orbital is on one S, with 6% on another S nearby. The first S's 3 bonds to Zn, of 2.32 Å, lengthen by 0.07 Å, and its bond to Li, of 2.40 Å, lengthens by 0.45 Å. The S moves 0.27 Å relative to those neighbours.", "With the Fermi level at the valence-band top, the formation energy is 1.12 eV at a charge of 0. By these runs that charge is never stable.", "With the Fermi level less than 1.53 eV below the conduction-band bottom its energy is below zero, so it would form until it had pushed the Fermi level back."]}, "run_times": {"this_property": ["Our DFT code, r²SCAN single point (8 atoms, 54 k-points): 9 s on 4 vCPUs (Intel Xeon).", "Our DFT code, HSE06 single point with band energies (8 atoms, 54 k-points, bands at 1 k-point): 18 s on 16 vCPUs (AMD EPYC).", "Our DFT code, r²SCAN single point with band energies (8 atoms, 108 k-points, bands at 4 k-points): 9 s on 4 vCPUs (AMD EPYC).", "Our DFT code, r²SCAN DFPT Γ-point phonons, permittivity and Born charges with their ground state (8 atoms, 5×5×5 k-mesh, further k-points of its own for the field's response): 16 s on 16 vCPUs (AMD EPYC).", "pydefect, finite-size charge corrections, 13 runs: 2 to 3 s each on 4 vCPUs, summing to 29 s.", "Its runs, timed or not, include those on the perfect crystal, and any on an element, but not those behind its hull of competing phases."]}}